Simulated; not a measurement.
{"formula": "La5Au3", "space_group": "C2/m", "property": "relaxed structure and formation energy", "method": {"name": "r²SCAN", "program": "our DFT code", "known_error": "On alloys and other crystals with few anions or none in our tests, it missed measured formation enthalpies by 0.05 eV per atom and volumes by 1.5% on average. Its competing phases and elements may have used any of our builds. Put on one zero, their energies agreed within 0.13 meV per atom in nine of ten, but about one magnetic run in fifty ended in another state."}, "notes": ["A learned potential took the relaxation's first steps, and DFT finished it. No distortion of lower symmetry was looked for, except any that an order of spins or orbitals brings, so the crystal may be unstable against one.", "The values with spin–orbit coupling rest on a further run, with no atom moved and the spins started along c. All the others leave it out. In our tests on six compounds, our DFT code and VASP differed by 0.01 eV per atom on average in the coupling's effect on the formation energy.", "The hull is built from a list of measured and predicted phases of these elements, in the same method. Most of those were relaxed by a learned potential and then loosely by DFT, which in a few left the potential's cell as it was.", "In our tests the cohesive energies of 22 transition metals missed by 0.4 eV per atom on average, and a compound carries its elements' errors in proportion.", "The states at the Fermi level are averaged over about 0.1 eV.", "A label such as La1 counts that element's sites, in the structure's order.", "The formation energy is relative to double hcp La and fcc Au."], "caution": "Some of these results are doubtful; see the notes after them.", "structure": {"cell": {"a": 6.775, "b": 17.295, "c": 8.485, "beta": 104.08}, "sites": [["La", "4i", 0.2484, 0, 0.4658], ["La", "8j", 0.1591, 0.3105, 0.6982], ["La", "8j", 0.2114, 0.1046, 0.8693], ["Au", "4g", 0, 0.2497, 0], ["Au", "4h", 0, 0.1571, 0.5], ["Au", "4i", 0.4064, 0, 0.1686]], "relaxed_in": "r²SCAN", "before_relaxation": {"source": "a calculated one from the Alexandria database", "space_group": "C2/m", "cell": {"a": 6.696, "b": 17.424, "c": 8.536, "beta": 104.49}, "sites": [["La", "4i", 0.2447, 0, 0.4637], ["La", "8j", 0.1549, 0.3117, 0.699], ["La", "8j", 0.2072, 0.1036, 0.8666], ["Au", "4g", 0, 0.2501, 0], ["Au", "4h", 0, 0.1584, 0.5], ["Au", "4i", 0.4043, 0, 0.1676]]}}, "values": {"formation_energy_eV_per_atom": -0.649, "energy_above_hull_meV_per_atom": 49, "cohesive_energy_eV_per_atom": 4.39, "band_gap_eV": 0.0, "states_at_fermi_level_per_eV_per_atom": 1.07, "unenhanced_sommerfeld_coefficient_mJ_per_K2_per_mol_of_atoms": 2.51, "density_g_per_cm3": 8.85, "volume_Å3_per_atom": 30.14, "magnetic_order": "ferromagnetic", "kind_of_order_is_decided_in_this_method": false, "net_moment_μB_per_formula_unit": 0.52, "formation_energy_with_spin_orbit_eV_per_atom": -0.678, "band_gap_with_spin_orbit_eV": 0.0, "states_at_fermi_level_with_spin_orbit_per_eV_per_atom": 1.07, "dimensions_of_bonding": 3, "is_polar": false, "nearest_neighbours_Å": {"La–Au": 2.97}, "neighbours": {"La1": "4 Au (1 at 2.97, 2 at 3.25 and 1 at 3.40 Å) and 6 La at 3.32 to 3.93 Å", "La2": "5 Au at 3.18 to 3.53 Å and 8 La at 3.53 to 3.98 Å", "La3": "5 Au (1 at 3.14, 2 at 3.22 and 2 at 3.24 Å) and 9 La at 3.62 to 4.09 Å", "Au1": "8 La (2 at 3.18, 2 at 3.19 and 4 at 3.22 Å) and 2 Au at 3.39 Å", "Au2": "8 La at 3.19 to 3.25 Å", "Au3": "8 La at 2.97 to 3.53 Å and 1 Au at 3.40 Å"}, "lowest_mixture_of_other_formulas": [{"formula": "La2Au", "space_group": "Pnma", "share_of_atoms": 0.75, "formation_energy_eV_per_atom": -0.632, "structure_is_from": "the Materials Project"}, {"formula": "LaAu", "space_group": "Cmcm", "share_of_atoms": 0.25, "formation_energy_eV_per_atom": -0.9, "structure_is_from": "the Materials Project"}], "energy_above_that_mixture_meV_per_atom": 49}, "notes_on_the_results": {"notes": ["Another structure of this formula, one from Alexandria in space group P6_3/mcm, lies 8 meV per atom below the crystal. That structure has a formation energy of −0.657 eV per atom and 30.3 Å³ per atom, and is listed with 16 atoms in its primitive cell. On its own mesh of k-points, that structure's gap is zero in r²SCAN.", "The magnetic order is undecided, since a rougher run with opposed spins, which are slight within the atomic spheres, ended near or below parallel spins and wasn't followed up. DFT often gives a metal weak moments that the real one lacks, so this one's may not be real."]}, "run_times": {"relaxation_and_ground_state": ["The learned potential PET-MAD, first guess at the structure, which DFT may not use (16 atoms): 10 s on 4 vCPUs (AMD EPYC).", "Our DFT code, r²SCAN single point (16 atoms, 24 k-points, spin-polarised): 70 s on 4 vCPUs (Intel Xeon).", "Our DFT code, r²SCAN single point, 10 runs (16 atoms): from 25 s (81 k-points, light settings) to 3.0 min (192 k-points, spin-polarised) on 16 vCPUs, summing to 13 min.", "Our DFT code, r²SCAN relaxation (16 atoms, 96 k-points, spin-polarised, 7 steps): 3.8 min on 16 vCPUs (Intel Xeon).", "Our DFT code, r²SCAN single point with band energies (16 atoms, 192 k-points, bands at 166 k-points, spin-polarised): 3.2 min on 16 vCPUs (Intel Xeon).", "Our DFT code, r²SCAN single point with density of states (16 atoms, 45 k-points, 360-point k-mesh for the density of states, spin-polarised): 98 s on 16 vCPUs (Intel Xeon).", "Our DFT code, r²SCAN+SOC single point with density of states (16 atoms, 45 k-points, 360-point k-mesh for the density of states): 5.3 min on 16 vCPUs (Intel Xeon).", "Together these used 7.3 vCPU-hours."]}}